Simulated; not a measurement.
{"formula": "ZnSnP2", "space_group": "I-42d", "property": "the electronic and static permittivities, Born charges and optical vibrations at Γ", "method": {"name": "the dielectric response, starting from the crystal as relaxed in BLYP", "program": "our DFT code", "as_run": ["Our DFT code calculated the response to a field and the vibrations at Γ by perturbation theory in BLYP, for the relaxed crystal. The k-mesh may be coarse for the vibrations. It wasn't refined further, since a small error in their forces would change the static permittivity by under 4%."], "in_general": "Perturbation theory gives the electronic permittivity and, except in most magnets, the Born charges. Where it can't take the ground state's functional, another stands in. Harmonic vibrations give the ions' part. Against measurements, r²SCAN's electronic permittivity was typically 5% off (HSE06's 2%), at worst 31% high or 66% low, and the top frequency 3%. Across 120 crystals, r²SCAN's static permittivity was typically 4% off below 20, and 21% above. Our DFT code gives the electrons' response and force constants. A repeat uses VASP. Our own scripts take slopes where runs give only forces or Berry phases, impose symmetry and sum rules, find the modes, and apply Gonze and Lee's formulas.", "caveats": ["In our tests r²SCAN's ε∞ was 7% above measurement in GaAs, but 29% in Cu₂O, whose band edge has d states."]}, "notes": ["Our DFT code calculated the response to a field and the vibrations at Γ by perturbation theory in BLYP, for the relaxed crystal. The k-mesh may be coarse for the vibrations. It wasn't refined further, since a small error in their forces would change the static permittivity by under 4%."], "caution": "Some of these results are doubtful; see the notes after them.", "values": {"electronic_permittivity": null, "static_permittivity": null, "refractive_index": null, "birefringence": null, "lowest_optical_vibration_at_Γ_in_cm⁻¹": null, "highest_vibration_at_Γ_without_the_longitudinal_shift_in_cm⁻¹": null, "highest_vibration_at_Γ_with_the_longitudinal_shift_in_cm⁻¹": null}, "structure": {"cell": {"a": 5.815, "c": 11.657}, "sites": [["Zn", "4a", 0, 0, 0], ["Sn", "4b", 0, 0, 0.5], ["P", "8d", 0.2292, 0.25, 0.125]], "relaxed_in": "BLYP", "starting_structure": "a calculated one from the Materials Project"}, "notes_on_the_results": {"notes": ["This tool's values are printed only as calculated, and are too unsure to count as results. In BLYP the least direct gap is only 0.28 eV, which is under the limit that we set for relying on the response to a field. The response to a field didn't converge with the k-points. Our DFT code puts the error of ε∞ at 6.9.", "Electronic permittivity ε∞, with the ions held: 14.29 in the plane of a and b and 14.41 along c, with a mean of 14.33. Well below the gap and above the vibrations, the mean gives a refractive index of 3.785, and the birefringence is 0.017, with the higher index for a field along c. In BLYP, whose gaps are usually too narrow, the least direct gap is only 0.28 eV, so the index and the figures that follow from it may be too large. In our tests r²SCAN's ε∞ was 7% above measurement in GaAs, but 29% in Cu₂O, whose band edge has d states.", "Born charges in e, as means over directions: Zn +2.02, Sn +2.53, P −2.27.", "Static permittivity, with the ions free and the cell held: 17.1 in the plane of a and b and 17.4 along c, with a mean of 17.2. Of the 2.90 that the ions add to the mean, 0.96 comes from the vibration at 282 cm⁻¹ (kinetic energy 74% P and 17% Zn), 0.74 from that at 288 cm⁻¹ (81% P and 15% Sn) and 0.70 from that at 274 cm⁻¹ (83% P and 16% Zn). The lowest vibration that adds 0.1 or more is at 155 cm⁻¹ (66% Zn and 34% Sn), and adds 0.11. The polar vibrations' mean frequency, weighted by what each adds and taken over inverse squares, is 271 cm⁻¹.", "Optical vibrations at Γ, without the longitudinal shift, in cm⁻¹: 84* (×2), 94*, 97, 109* (×2), 155* (×2), 183, 269, 271, 274* (×2), 282*, 288* (×2), 296* (×2), 300, 314, 316*. Those marked * are infrared-active. The lowest one's kinetic energy is 45% Sn, 41% Zn and 14% P, and the highest one's 90% P. With the field that a long polar wave brings, the highest frequency in any direction is 319 cm⁻¹, and that vibration's kinetic energy is 87% P and 13% Sn."], "on_the_method": {"caveats": ["This tool's values are printed only as calculated, and are too unsure to count as results.", "In BLYP, whose gaps are usually too narrow, the least direct gap is only 0.28 eV, so the index and the figures that follow from it may be too large."]}}, "run_times": {"this_calculation": ["Our DFT code, BLYP DFPT Γ-point phonons, permittivity and Born charges with their ground state (8 atoms, 200 k-points, 7,488-point non-uniform k-mesh for the field's response in a reduced basis): 17 min on 32 vCPUs (Intel Xeon).", "Our DFT code, BLYP DFPT permittivity and Born charges with their ground state (8 atoms, 800 k-points, 13,600-point non-uniform k-mesh for the field's response in a reduced basis): 30 min on 32 vCPUs (AMD EPYC).", "Together these used 25 vCPU-hours."]}}